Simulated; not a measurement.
{"formula": "LaSnF7", "space_group": "P2_1", "property": "band gap under pressure", "method": {"name": "r²SCAN, from cells of slightly less and more volume with the shape and atoms relaxed, at 0 K", "program": "dft", "known_error": "In our tests of r²SCAN on nine mostly stiff crystals without moments, the gap's dE/d ln V was on average 1.0 eV from the measured one and its dE/dP 7 meV per GPa, though a soft crystal's error per GPa can be many times that."}, "notes": ["The slopes leave out spin–orbit coupling, which can change them.", "The remaining notes are on the crystal's structure and ground state.", "The gap of a halide in r²SCAN is typically 25 to 35% too narrow, by our tests."], "caution": "Some of these results are doubtful; see the notes after them.", "values": {"gap_slope_with_pressure_meV_per_GPa": null, "gap_slope_with_log_volume_eV": null, "least_direct_gap_slope_with_log_volume_eV": null, "hydrostatic_bulk_modulus_GPa": null}, "structure": {"cell": {"a": 6.29, "b": 5.808, "c": 8.459, "beta": 102.05}, "sites": [["La", "2a", 0.1621, 0, 0.1884], ["Sn", "2a", 0.3073, 0.0106, 0.7228], ["F", "2a", 0.0609, 0.7977, 0.7123], ["F", "2a", 0.0643, 0.6709, 0.0305], ["F", "2a", 0.1113, 0.2795, 0.7077], ["F", "2a", 0.2613, 0.001, 0.4861], ["F", "2a", 0.3588, 0.021, 0.9607], ["F", "2a", 0.4524, 0.729, 0.2739], ["F", "2a", 0.4781, 0.258, 0.2609]], "relaxed_in": "r²SCAN", "starting_structure": "a guess, made by putting other elements into another crystal's structure, and relaxing or resizing it with learned potentials"}, "ground_state": {"method": "r²SCAN", "program": "dft", "energy_above_hull_meV_per_atom": 6, "band_gap_eV": 6.38, "band_gap_with_spin_orbit_eV": 6.38, "magnetic_order": "none"}, "notes_on_the_results": {"notes": ["Under pressure the structure rearranges, with atoms moving by up to 0.13 Å, so the numbers that follow may be far off, and don't count as results. With 2% less and more volume (steps of 0.02 in ln V), and the shape and atoms relaxed, the pressure changes by +0.54 and −0.75 GPa, which is a bulk modulus of 32.1 GPa. Each 1% of volume changes a by 0.11%, b by 0.74% and c by 0.22%, and the angles too. The r²SCAN gap changes by +18 meV when squeezed and by −65 meV when stretched. Those make no single slope. The squeezed side alone gives a dE/d ln V of −0.88 eV and the stretched side −3.24, and neither counts as a result. The least direct gap changes by +17 meV when squeezed and by −68 meV when stretched. Those make no single slope. The squeezed side alone gives a dE/d ln V of −0.85 eV and the stretched side −3.39, and neither counts as a result.", "The remaining notes are on the crystal's structure and ground state.", "The crystal lies 6 meV per atom above another structure of this formula, one from the Materials Project in space group P2_1/c."]}, "run_times": {"this_property": ["r²SCAN relaxation in a fixed cell, 9 runs (18 atoms, 120 k-points): from 16 s (4 steps) to 54 s (6 steps) on 16 vCPUs (AMD EPYC), summing to 4.7 min.", "r²SCAN single point with band energies, 3 runs (18 atoms, 36 k-points, bands at 50 k-points): 10 to 13 s each on 16 vCPUs (AMD EPYC), summing to 33 s.", "Together these used 83 vCPU-minutes."]}}